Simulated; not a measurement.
{"formula": "Sr2SeS", "space_group": "R-3m", "property": "effective masses", "method": {"name": "r²SCAN+rVV10 without spin–orbit coupling or phonons, as the bare bands' conductivity masses, averaged over each edge's carriers at 300 K", "program": "The DFT code and BoltzTraP2 26.3.1", "known_error": "In our tests against HSE06 with spin–orbit coupling, r²SCAN's mean masses were 8% off for the electrons of 12 semiconductors and 13% off for the holes of nine, which were mostly too light."}, "notes": ["A carrier's mass is the harmonic mean over directions.", "The distance to the next band is the least at one k-point, among the states within 0.1 eV of the edge.", "Spin–orbit coupling splits a degenerate valence top, and can make the holes' density-of-states mass lighter.", "Coordinates of k are in the reciprocal axes of the conventional cell.", "The remaining notes are on the crystal's structure and ground state.", "The gap in r²SCAN+rVV10 is typically 20 to 30% too narrow, by our tests."], "values": {"electron_mass_mₑ": 0.41, "electron_density_of_states_mass_mₑ": 1.0, "effective_density_of_conduction_states_at_300_K_per_cm3": 2.5e+19, "conduction_bottom_at": "zone-boundary point k = (0, 0.5, 1)", "distance_to_the_next_conduction_band_eV": 2.57, "hole_mass_mₑ": 0.88, "hole_masses_by_direction_mₑ": {"in the ab plane": 0.82, "along c": 1.0}, "hole_density_of_states_mass_mₑ": 1.4, "effective_density_of_valence_states_at_300_K_per_cm3": 4.2e+19, "valence_top_at": "Γ", "distance_to_the_next_valence_band_eV": 0.0}, "structure": {"cell": {"a": 4.332, "c": 21.243}, "sites": [["Sr", "6c", 0, 0, 0.2473], ["Se", "3a", 0, 0, 0], ["S", "3b", 0, 0, 0.5]], "relaxed_in": "r²SCAN+rVV10", "starting_structure": "a calculated one from the Materials Project"}, "ground_state": {"method": "r²SCAN+rVV10", "program": "dft", "energy_above_hull_meV_per_atom": 6, "magnetic_order": "none"}, "notes_on_the_results": {"notes": ["Two bands meet at the valence top."]}, "run_times": {"this_property": ["r²SCAN+rVV10 single point with band energies, 6 runs (4 atoms, 108 k-points): from 9 s (bands at 58 k-points) to 15 s (bands at 210 k-points) on 4 vCPUs (AMD EPYC), summing to 68 s.", "BoltzTraP2, band interpolation and Boltzmann transport (4 atoms, 4 bands, 726 irreducible k-points): 35 s on 4 vCPUs (AMD EPYC).", "Together these used 6.9 vCPU-minutes."]}}